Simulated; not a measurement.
{"formula": "CaCoF4", "space_group": "Cmmm", "property": "refractive index and optical absorption", "method": {"name": "r²SCAN+U by independent particles, moved to HSE06's gap, without excitons, local fields, phonons or spin–orbit coupling", "program": "dft", "known_error": "We have no test on magnets, and in our tests on 54 other crystals with direct gaps over 1.2 eV, it missed the refractive index measured below the gap by 3% on average."}, "notes": ["In a magnet one shift for all transitions is crude, and those within an ion's own shell, which colour many such crystals, are missing.", "The onsets share the error of HSE06's gap. In our tests on 44 magnetic insulators of 3d metals, HSE06 missed the measured gap, mostly an edge of absorption, by 0.7 eV on average, and was usually too wide.", "The remaining notes are on the crystal's structure and ground state.", "In our tests on five chlorides and bromides, the gap in r²SCAN with a U was up to 1.5 eV too narrow. We have tested no fluoride, whose gap may be several eV too narrow.", "r²SCAN+U can choose the wrong magnetic order, or give one to a crystal that really has none."], "caution": "The crystal's structure or ground state is in some doubt; see the notes after the results.", "values": {"refractive_index_at_long_wavelengths": 1.47, "electronic_permittivity": 2.17, "refractive_index_at_589_nm": 1.48, "refractive_index_at_589_nm_by_polarisation": {"along a": 1.47, "along b": 1.47, "along c": 1.5}, "birefringence_at_long_wavelengths": 0.028, "birefringence_at_589_nm": 0.029, "abbe_number": 81, "onset_of_direct_absorption_at_1_per_μm_eV": 6.53, "onset_above_band_gap_eV": 1.32, "onset_of_direct_absorption_at_10_per_μm_eV": 7.53, "direct_absorption_at_589_nm_per_μm": 0, "efficiency_of_an_ideal_solar_cell_0.5_μm_thick_by_direct_absorption_percent": 0.0}, "structure": {"cell": {"a": 6.916, "b": 7.024, "c": 3.376}, "sites": [["Ca", "2a", 0, 0, 0], ["Co", "2c", 0.5, 0, 0.5], ["F", "4h", 0.211, 0, 0.5], ["F", "4i", 0, 0.3202, 0]], "relaxed_in": "r²SCAN+U (U = 2.3 eV on Co)", "starting_structure": "a calculated one from the Open Quantum Materials Database"}, "ground_state": {"method": "r²SCAN+U", "program": "dft", "energy_above_hull_meV_per_atom": 61, "magnetic_order": "antiferromagnetic"}, "notes_on_the_results": {"notes": ["Every transition is moved up by 1.17 eV, which makes the least direct gap 5.24 eV, as in HSE06. The band gap in HSE06 is 5.20 eV, and without phonons nothing is absorbed between the two.", "The transition across r²SCAN+U's least direct gap is forbidden or nearly so: its Kane energy 2|p|²/m is under 0.01 eV. No transition at that point up to 3.0 eV higher has a mean Kane energy of 1 eV.", "Direct absorption that is under 1 per μm, but can still matter in a thick piece, begins at the least direct gap of 5.24 eV.", "Some polarisation reaches 1 per μm at 6.49 eV, and each has done so by 7.31 eV. But they don't all reach it at once until 7.51 eV. By axis, it is first reached at 6.49 eV along a, 6.70 eV along b and 7.30 eV along c.", "Up to 12 eV, the mean ε₂, smoothed by 0.1 eV, has peaks of 0.44 at 8.2 eV, 1.2 at 9.2 eV and 1.7 at 10.4 eV.", "The remaining notes are on the crystal's structure and ground state.", "The crystal's relaxation began in space group C2/m with 6 atoms in the primitive cell, and ended within 0.03 Å of the higher symmetry of space group Cmmm.", "Another structure of this formula, one from Alexandria in space group I4_1/a, lies 37 meV per atom below the crystal."]}, "run_times": {"this_property": ["HSE06 single point with band energies (12 atoms, 36 k-points, bands at 7 k-points, spin-polarised): 23 s on 16 vCPUs (Intel Xeon).", "r²SCAN+U single point with independent-particle optics (12 atoms, 256 k-points, 64-point k-mesh for the optics, 111 bands, k·p interpolation between the k-points, spin-polarised): 65 s on 16 vCPUs (Intel Xeon).", "r²SCAN+U single point with independent-particle optics (12 atoms, 256 k-points, 1 k-point for the optics, 42 empty bands, spin-polarised): 86 s on 16 vCPUs (Intel Xeon).", "Together these used 46 vCPU-minutes."]}}